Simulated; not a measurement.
{"formula": "Ca2Pt4AgSn3", "space_group": "P-4m2", "property": "plasma frequency and Fermi velocity", "method": {"name": "r²SCAN", "program": "The DFT code and BoltzTraP2 26.3.1", "known_error": "In our tests on 28 metals, its plasma frequencies missed the measured ones by 13% in the median and were mostly too high, most of all in the magnets Fe and FeSn, at 1.7 and 2.6 times the measured."}, "notes": ["BoltzTraP2 interpolated the bands from 1518 irreducible k-points. The sums over the Fermi surface are at 300 K, without spin–orbit coupling. The plasma frequency is Drude's, unscreened. All electrons are taken to have one mean free path λ, which isn't calculated. Correlations that make electrons heavier are left out."], "structure": {"cell": {"a": 4.287, "c": 11.703}, "sites": [["Ca", "2g", 0, 0.5, 0.2615], ["Pt", "1a", 0, 0, 0], ["Pt", "1b", 0.5, 0.5, 0], ["Pt", "2g", 0, 0.5, 0.6462], ["Ag", "1c", 0.5, 0.5, 0.5], ["Sn", "1d", 0, 0, 0.5], ["Sn", "2g", 0, 0.5, 0.8663]], "relaxed_in": "r²SCAN", "starting_structure": "a calculated one from the Alexandria database"}, "values": {"plasma_frequency_eV": 4.25, "rms_fermi_velocity_1e5_m_per_s": 5.21, "resistivity_times_mean_free_path_1e-16_ohm_m2": 15.3, "lowest_plasma_frequency_eV": 3.64, "highest_plasma_frequency_eV": 4.52, "resistivity_times_mean_free_path_along_best_axis_1e-16_ohm_m2": 12.8, "resistivity_times_mean_free_path_along_worst_axis_1e-16_ohm_m2": 24.9}, "ground_state": {"method": "r²SCAN", "program": "dft", "energy_above_hull_meV_per_atom": 78, "magnetic_order": "none"}, "notes_on_the_results": {"notes": ["The plasma frequency is 4.52 eV in the ab plane and 3.64 along c, with a root mean square of 4.25. On their own k-mesh, these sums have 0.55 states per eV and atom at the Fermi level.", "The resistivity times λ is 12.8 × 10⁻¹⁶ Ω m² in the ab plane and 24.9 along c, with a harmonic mean of 15.3."]}, "run_times": {"this_property": ["r²SCAN single point with band energies (10 atoms, 196 k-points, bands at 45 k-points): 47 s on 4 vCPUs (Intel Xeon).", "r²SCAN single point with band energies, 9 runs (10 atoms, 196 k-points): from 19 s (bands at 616 k-points) to 86 s (bands at 759 k-points) on 16 vCPUs, summing to 6.2 min.", "BoltzTraP2, band interpolation and Boltzmann transport, 5 runs (10 atoms): from 7 s (8 bands, 45 irreducible k-points) to 24 s (9 bands, 1,518 irreducible k-points) on 4 vCPUs (AMD EPYC), summing to 57 s.", "Together these used 1.8 vCPU-hours."]}}